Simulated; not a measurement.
{"formula": "Li(H2SeO3)(HSeO3)", "space_group": "Pc", "property": "effective masses", "method": {"name": "r²SCAN without spin–orbit coupling or phonons, as the bare bands' conductivity masses, averaged over each edge's carriers at 300 K", "program": "The DFT code and BoltzTraP2 26.3.1", "known_error": "We have no test on bands as narrow as its holes', whose masses depend strongly on the functional, and whose real carriers often hop as small polarons, while in our tests the electrons' masses of 12 semiconductors were 8% off HSE06's."}, "notes": ["A carrier's mass is the harmonic mean over directions.", "The distance to the next band is the least at one k-point, among the states within 0.1 eV of the edge.", "Coordinates of k are in the reciprocal axes of the conventional cell.", "The remaining notes are on the crystal's structure and ground state.", "The gap in r²SCAN is typically 20 to 30% too narrow, by our tests."], "values": {"electron_mass_mₑ": 2.7, "electron_masses_by_direction_mₑ": {"at 4° from [10−1]": 1.9, "at 20° from the normal to the bc plane": 3.4, "along b": 3.6}, "electron_density_of_states_mass_mₑ": 2.7, "effective_density_of_conduction_states_at_300_K_per_cm3": 1.1e+20, "conduction_bottom_at": "zone-boundary point k = (0.5, 0.5, 0)", "distance_to_the_next_conduction_band_eV": 0.11, "hole_mass_mₑ": 3.2, "hole_masses_by_direction_mₑ": {"at 20° from the normal to the bc plane": 2.1, "at 20° from c": 4.3, "along b": 4.6}, "hole_density_of_states_mass_mₑ": 3.1, "effective_density_of_valence_states_at_300_K_per_cm3": 1.4e+20, "valence_top_at": "zone-boundary point k = (0.5, 0, 0)", "distance_to_the_next_valence_band_eV": 0.17}, "structure": {"cell": {"a": 5.46, "b": 7.935, "c": 7.137, "beta": 122.91}, "sites": [["Li", "2a", 0, 0.2395, 0], ["H", "2a", 0.0072, 0.392, 0.6063], ["H", "2a", 0.4996, 0.2269, 0.5605], ["H", "2a", 0.9039, 0.1485, 0.3317], ["Se", "2a", 0.33, 0.1008, 0.7752], ["Se", "2a", 0.6149, 0.3935, 0.2282], ["O", "2a", 0.0764, 0.0247, 0.5226], ["O", "2a", 0.171, 0.2724, 0.8038], ["O", "2a", 0.4164, 0.2904, 0.3009], ["O", "2a", 0.5792, 0.2045, 0.7204], ["O", "2a", 0.8094, 0.2291, 0.1973], ["O", "2a", 0.9015, 0.4801, 0.4811]], "relaxed_in": "r²SCAN", "starting_structure": "a measured one, of the deuterated compound, from the Crystallography Open Database"}, "ground_state": {"method": "r²SCAN", "program": "dft", "energy_above_hull_meV_per_atom": 0, "magnetic_order": "none"}, "run_times": {"this_property": ["r²SCAN single point with band energies, 5 runs (24 atoms, 40 k-points): from 13 s (bands at 54 k-points) to 41 s (bands at 320 k-points) on 16 vCPUs (AMD EPYC), summing to 2.1 min.", "BoltzTraP2, band interpolation and Boltzmann transport (24 atoms, 6 bands, 376 irreducible k-points): 6 s on 4 vCPUs (AMD EPYC).", "Together these used 34 vCPU-minutes."]}}